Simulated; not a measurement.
{"formula": "Lu6WO12", "space_group": "R-3", "property": "point defect", "of": {"defect": "W vacancy"}, "method": {"name": "r²SCAN supercell at one k-point, searched from several starting structures in PBEsol, corrected for its size, and set against HSE06's band edges", "program": "VASP 6.6.1, with our DFT code for the band edges and the permittivity, and pydefect 0.10.1 for the correction"}, "notes": ["Charges from +4 to −6 were calculated, in a supercell of 76 atoms whose images lie 9.6 Å apart. There, at one mean-value k-point, away from Γ, VASP relaxed 91 defect structures with PBEsol, and then, with r²SCAN, the best at each charge that the defect held. A relaxation stops, often at its first step in the second functional, once it is predicted to gain under 4 meV more in the first or 8 meV in the second, and that gain is counted. One that runs out of steps may have up to 50 meV left. The size correction (after Kumagai and Oba) uses a static permittivity of 18 to 27 by axis.", "The band edges are HSE06's, by our DFT code, 4.3 eV apart. Aligned by the mean electrostatic potential, HSE06's valence-band top lies 0.96 eV below r²SCAN's, and its conduction-band bottom 0.40 eV above r²SCAN's, whose gap is 2.96 eV with the supercell's settings. These values leave out spin–orbit coupling, which narrows the ground state's gap by 0.24 eV. Unless it is said below, a deep level stays put while those edges move, so its depth changes by that edge's shift.", "Only the nearest neighbours are listed, so longer bonds may be left out.", "The remaining notes are on the crystal's structure and ground state.", "In a wide-gap oxide of Ti, V, Nb, Ta, Mo or W, the gap in r²SCAN is typically 0 to 15% below the measured edge of absorption, by our tests.", "With spin–orbit coupling a gap in r²SCAN is usually too narrow, so it needn't be nearer the real one than the gap without."], "caution": "Some of these results are doubtful; see the notes after them.", "structure": {"cell": {"a": 9.601, "c": 9.118}, "sites": [["Lu", "18f", 0.0395, 0.2535, 0.6422], ["W", "3a", 0, 0, 0], ["O", "18f", 0.0301, 0.2209, 0.3981], ["O", "18f", 0.0338, 0.1836, 0.8852]], "relaxed_in": "r²SCAN", "starting_structure": "a calculated one from the Alexandria database"}, "values": {"stable_charges": null, "transition_levels": null}, "ground_state": {"method": "r²SCAN", "program": "our DFT code", "energy_above_hull_meV_per_atom": 0, "magnetic_order": "none"}, "notes_on_the_results": {"notes": ["The defect's levels aren't settled, since r²SCAN puts Lu's 4f levels so high that they make much of the valence-band top, and would take a hole that belongs elsewhere.", "What follows is what came out all the same, and none of it is settled. As the Fermi level rises through the gap, the defect's charge goes from +4 to +3, then +2, then −1, then −2, then −3, then −6. (+4/+3) lies 0.62 eV above the valence-band top and 3.70 eV below the conduction-band bottom. (+3/+2) lies 1.08 eV above the valence-band top and 3.24 eV below the conduction-band bottom. (+2/−1) lies 1.56 eV above the valence-band top and 2.76 eV below the conduction-band bottom. It takes more than one electron at once (negative U), and there the charge +1 lies 0.03 eV higher and 0 lies 0.29 eV higher. (−1/−2) lies 1.75 eV above the valence-band top and 2.57 eV below the conduction-band bottom. (−2/−3) lies 2.17 eV above the valence-band top and 2.15 eV below the conduction-band bottom. (−3/−6) lies 2.23 eV above the valence-band top and 2.08 eV below the conduction-band bottom. It takes more than one electron at once (negative U), and there the charge −4 lies 0.23 eV higher and −5 lies 0.12 eV higher.", "At a charge of −6, its 6 nearest O (at first 1.93 Å away) move about 0.45 Å outwards. At a charge of −3, with one unpaired electron and 89% of the atoms' spin on two O, its 6 nearest O (at first 1.93 Å away) move by up to 0.5 Å outwards and 0.1 Å inwards, and two O have formed a bond of 1.36 Å. At a charge of −2, one O atom nearby moves 1.8 Å, into the empty site, and then has 2 O at 1.46 to 1.49 Å. At a charge of −1, with one unpaired electron and 72% of the atoms' spin on two O, one O atom nearby moves 2.0 Å, into the empty site, and then has 2 O at 1.43 to 1.47 Å. At a charge of +2, one O atom nearby moves 1.3 Å, and then has 2 O at 1.46 to 1.50 Å, while one other O atom moves 1.3 Å, and 6 atoms have between them formed 4 O–O bonds of 1.46 to 1.50 Å.", "At a charge of 0 it can rearrange, but the best such structure that was found misses being stable by 0.29 eV where it comes nearest: one O atom nearby moves 2.5 Å, into the empty site, and then has 2 O at 1.41 to 1.44 Å.", "Formation energy, not settled: 7.57 eV with the Fermi level in mid-gap (3.76 eV at the valence-band top and −5.14 eV at the conduction-band bottom), under the conditions of growth that favour the defect most, with a chemical potential, counted from the element at 0 K, of −7.13 eV for W, in equilibrium with O₂ gas at 1000 K and 1 bar and solid Lu₂O₃ from the Materials Project. Under the conditions that favour it least, it costs 7.13 eV more. Where the energy is below zero, the defect would form until it had moved the Fermi level.", "At a charge of −3 the defect can capture a hole from the valence-band top, which frees 2.17 eV. Its luminescence isn't settled, since its levels aren't, so these numbers are only for information. The atoms then move, by 9.8 amu^½ Å in mass-weighted distance, and give 1.38 eV to phonons, so the emission peaks at 0.79 eV. Of that relaxation, 0.29 eV is the correction for the cell's size, mostly for the ions' polarisation beyond it. The motion and its forces are only those within the cell. By the forces that set off that motion, the phonons' mean energy is 17 meV, and so the Huang–Rhys factor is 79. That makes the band 0.37 eV wide at half its height in the cold, and 0.64 eV at 300 K. The two states' parabolas cross 0.11 eV up, which is the classical barrier to capture without light. Any error in HSE06's gap passes into these energies.", "At a charge of −2 at least one starting structure didn't settle, or rearranged the whole cell, and is left out. At a charge of −4 or above, the vacancy's holes can bond the anions around it in many ways. So further starting structures brought those anions together, or moved one towards the empty site. The most promising new structures, if any, were also relaxed in r²SCAN, and count where it finds them clearly lower. A still lower one isn't ruled out. At a charge of −6 the correction for the cell's size is 4.0 eV. It takes the charge as a point, and hasn't been tested here at so high a charge, so what rests on that state is less sure than usual."], "on_the_method": {"known_error": "This sort of defect wasn't checked systematically, but donors' levels deeper than 0.1 eV were 0.4 eV from measured ones on average, and anion vacancies' 0.6 eV; formation energies were 0.5 eV off for Schottky and Frenkel pairs, nearly all in halides, and a like calculation of neutral oxygen vacancies was 0.8 eV off."}}, "run_times": {"this_property": ["Our DFT code, r²SCAN single point (19 atoms, 54 k-points): 7 s on 4 vCPUs (AMD EPYC 9R45).", "Our DFT code, HSE06 single point with band energies (19 atoms, 3×3×3 k-mesh, bands at 4 k-points): 88 s on 16 vCPUs (AMD EPYC).", "Our DFT code, r²SCAN single point with band energies (19 atoms, 100 k-points, bands at 4 k-points): 15 s on 4 vCPUs (AMD EPYC).", "Our DFT code, r²SCAN DFPT Γ-point phonons, permittivity and Born charges with their ground state (19 atoms, 54 k-points, further k-points of its own for the field's response): 4.3 min on 4 vCPUs (Intel Xeon Platinum 8488C).", "pydefect, finite-size charge corrections, 105 runs: 2 to 6 s each on 4 vCPUs, summing to 4.2 min.", "Its runs, timed or not, include those on the perfect crystal, and any on an element, but not those behind its hull of competing phases."]}}